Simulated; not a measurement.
{"formula": "RaIF", "space_group": "P4/nmm", "property": "refractive index and optical absorption", "method": {"name": "r²SCAN with spin–orbit coupling, by independent particles, with the shift that would give HSE06's gap without the coupling, and without excitons, local fields or phonons", "program": "dft", "known_error": "In our tests it missed 15 measured gaps of compounds of Tl, Pb or Bi by 0.4 eV on average, mostly too low, and eight refractive indices were 4% too high."}, "notes": ["Each transition is smeared by 0.1 eV, which limits how well an onset is placed.", "The onsets rest on HSE06's gap, which is too narrow in such halides, and leave out excitons, which lower a real edge and so take back part of that error. In our tests on five, that gap lay from 1.5 eV under the measured edge of absorption to 0.3 above it.", "The remaining notes are on the crystal's structure and ground state.", "Nearly all the compounds of Ra from which the hull is built are copies of like elements' compounds, so a missing competing phase is likelier than usual.", "The gap of a halide in r²SCAN+rVV10 is typically 25 to 35% too narrow, by our tests.", "With spin–orbit coupling a gap in r²SCAN+rVV10 is usually too narrow, so it needn't be nearer the real one than the gap without."], "values": {"refractive_index_at_long_wavelengths": 1.89, "electronic_permittivity": 3.58, "refractive_index_at_589_nm": 1.93, "birefringence_at_long_wavelengths": 0.008, "birefringence_at_589_nm": 0.009, "abbe_number": 32, "onset_of_direct_absorption_at_1_per_μm_eV": 5.3, "onset_above_band_gap_eV": 0.46, "onset_of_direct_absorption_at_10_per_μm_eV": 6.0, "direct_absorption_at_589_nm_per_μm": 0, "efficiency_of_an_ideal_solar_cell_0.5_μm_thick_by_direct_absorption_percent": 0.0}, "structure": {"origin_choice": 2, "cell": {"a": 4.811, "c": 7.912}, "sites": [["Ra", "2c", 0.25, 0.25, 0.1717], ["I", "2c", 0.25, 0.25, 0.6535], ["F", "2a", 0.75, 0.25, 0]], "relaxed_in": "r²SCAN+rVV10", "starting_structure": "a calculated one, made by putting other elements into a structure from the Materials Project or the Crystallography Open Database, with its cell estimated from like compounds, by learned potentials and a fit to DFT's volumes"}, "ground_state": {"method": "r²SCAN+rVV10", "program": "dft", "energy_above_hull_meV_per_atom": 0, "magnetic_order": "none"}, "notes_on_the_results": {"notes": ["Every transition is moved up by 0.51 eV, which without the coupling would make the least direct gap 5.20 eV, as in HSE06. The coupling narrows r²SCAN's least direct gap by 0.36 eV, to 4.32 eV, which the shift makes 4.83 eV. It narrows r²SCAN's band gap by 0.36 eV, and the same change turns the 5.20 eV in HSE06 into 4.83 eV.", "Direct absorption that is under 1 per μm, but can still matter in a thick piece, begins at the least direct gap of 4.83 eV.", "Some polarisation reaches 1 per μm at 5.27 eV, and at 5.36 eV all of them do, a spread of 0.10 eV. By axis, it is first reached at 5.27 eV across c and 5.36 eV along c.", "Up to 12 eV, the mean ε₂, smoothed by 0.1 eV, has a peak of 8.4 at 7.1 eV.", "Without the coupling, by the same functional and shift, absorption would reach 1 per μm at 5.61 eV, which is 0.41 eV above its band gap of 5.20 eV; the spread between polarisations would be 0.15 eV; the index at 589 nm would be 1.93; the Abbe number would be 32.8; a film's efficiency would be 0.0%."]}, "run_times": {"this_property": ["r²SCAN single point, 2 runs (6 atoms): 9 s (75 k-points) and 24 s (192 k-points) on 4 vCPUs (Intel Xeon).", "r²SCAN single point with band energies, 3 runs (6 atoms, 75 k-points): from 8 s (bands at 12 k-points) to 16 s (bands at 58 k-points) on 4 vCPUs (Intel Xeon), summing to 32 s.", "HSE06 single point (6 atoms, 32 k-points): 13 s on 16 vCPUs (Intel Xeon).", "r²SCAN+SOC single point with band energies (6 atoms, 75 k-points, with a search for the band edges over many further k-points): 56 s on 16 vCPUs (Intel Xeon).", "r²SCAN+SOC single point with independent-particle optics (6 atoms, 108 k-points, 13,500-point k-mesh for the optics, 86 empty bands): 44 min on 32 vCPUs (Intel Xeon).", "r²SCAN single point with independent-particle optics (6 atoms, 108 k-points, 13,500-point k-mesh for the optics, 43 empty bands): 7.1 min on 16 vCPUs (Intel Xeon).", "r²SCAN single point with independent-particle optics (6 atoms, 96 k-points, 43 empty bands, k·p interpolation between the k-points): 3.9 min on 4 vCPUs (Intel Xeon).", "Together these used 26 vCPU-hours."]}}